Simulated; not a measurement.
{"material": "Cu(001) on TiSi₂(111) (C49 structure)", "family": "metal films on ceramics with which they would react", "design": {"metal": "Cu(001)", "substrate": "C49-TiSi2(111)"}, "interface": "Cu(001) on TiSi₂(111) (C49 structure)", "metal_structure": "fcc", "model": "A clean film on a clean face, at 0 K. It is strained to a common cell with at least six of its atoms to a layer, and never to a smaller one or a multiple of that, even where the two lattices match, so it usually meets the face at many different sites. The work of adhesion is the work to part them, or twice the metal's surface energy if that is less. The contact angle follows from it by the Young–Dupré equation.", "method": "r²SCAN+rVV10 with PAW at 450 eV, in the DFT code. The learned potential PET-MAD searched for the face's reconstruction and the film's placing, and DFT relaxed the lowest that it found, with the ceramic's lower half held and the film's outer layers rigid. There is no dipole correction. Each material's crystal and surface energy, and an insulator's band edges, were calculated once beforehand, and aren't among this design's timed runs.", "check_against_measurements": {"summary": "This method failed its check. On 45 pairs that would react, changes in the work of adhesion were 1.3 J/m² from those of liquid drops, mostly read at second hand, where 0.45 was allowed and predicting none gives 0.94. Under half of the large changes had the right sign. The drops' works were divided by 0.78, for temperature. A real drop lies on the products of its reaction, while this film lies on the unreacted crystal. The angle was not scored, and the height and any barrier are unchecked.", "properties": {}}, "work_of_adhesion_J_per_m2": 2.94, "work_to_part_J_per_m2": 2.94, "work_to_part_before_sides_relax_J_per_m2": 3.29, "work_to_part_by_PET_MAD_J_per_m2": 2.49, "given_back_as_sides_relax_J_per_m2": {"film": 0.14, "ceramic": 0.2}, "contact_angle_degrees": 63, "metal_surface_energy_J_per_m2": 2.02, "ceramic_surface_energy_mean_of_both_faces_J_per_m2": 1.95, "first_layer_above_highest_ceramic_atom_angstrom": 1.59, "first_layer_to_nearest_ceramic_atom": {"Cu–Si": {"least_angstrom": 2.28, "mean_angstrom": 2.4, "film_atoms": 11, "film_atoms_near_the_least": 11, "near_means_within_angstrom": 0.35}, "Cu–Ti": {"least_angstrom": 2.65, "mean_angstrom": 3.18, "film_atoms": 11, "film_atoms_near_the_least": 5, "near_means_within_angstrom": 0.35}}, "in_the_top_angstrom_of_a_cell_of_the_bare_face": "3 Si and 1 Ti", "area_angstrom2": 68.6, "film_principal_strains": [0.0307, -0.0453], "angle_as_laid_between_film_shortest_in_plane_bond_and_face_shortest_repeat_degrees": 14.6, "k_mesh": [4, 3, 1], "crystals": ["TiSi₂ is indexed in Cmcm, with a = 3.521 Å, b = 13.469 Å, c = 3.562 Å, as DFT relaxed it. It started from the Materials Project's entry mp-1077503, which PET-MAD relaxed first."], "structure_relaxed_by_PET_MAD": {"cell_angstrom": [[-6.07, 4.929, 0.0], [-7.852, -4.929, 0.0], [0.0, 0.0, 27.202]], "elements": ["Si", "Si", "Ti", "Ti", "Ti", "Ti", "Si", "Si", "Si", "Si", "Si", "Si", "Si", "Si", "Ti", "Ti", "Ti", "Ti", "Si", "Si", "Si", "Si", "Si", "Si", "Si", "Si", "Ti", "Ti", "Ti", "Ti", "Si", "Si", "Si", "Si", "Si", "Si", "Si", "Si", "Ti", "Ti", "Ti", "Ti", "Si", "Si", "Si", "Si", "Si", "Si", "Cu", "Cu", "Cu", "Cu", "Cu", "Cu", "Cu", "Cu", "Cu", "Cu", "Cu", "Cu", "Cu", "Cu", "Cu", "Cu", "Cu", "Cu", "Cu", "Cu", "Cu", "Cu", "Cu", "Cu", "Cu", "Cu", "Cu", "Cu", "Cu", "Cu", "Cu", "Cu", "Cu", "Cu", "Cu", "Cu", "Cu", "Cu", "Cu", "Cu", "Cu", "Cu", "Cu", "Cu"], "positions_angstrom": [[-6.299, 2.991, 5.5], [-7.189, -1.939, 5.5], [-8.185, -4.316, 5.846], [-7.294, 0.614, 5.846], [-11.768, -1.156, 6.572], [-4.807, -1.156, 6.572], [-4.792, 1.391, 6.356], [-5.683, -3.538, 6.356], [-9.344, -0.308, 7.154], [-2.384, -0.308, 7.154], [-9.791, -2.762, 7.19], [-8.9, 2.167, 7.19], [-6.308, 0.433, 8.098], [-7.198, -4.496, 8.098], [-7.373, -1.949, 8.179], [-6.482, 2.98, 8.179], [-3.852, 1.244, 8.912], [-10.812, 1.244, 8.912], [-11.755, -1.136, 9.05], [-4.794, -1.136, 9.05], [-9.323, -2.85, 9.744], [-8.432, 2.079, 9.744], [-8.887, -0.384, 9.746], [-1.926, -0.384, 9.746], [-5.506, 2.82, 10.54], [-6.408, -2.121, 10.483], [-6.511, 0.459, 10.664], [-7.411, -4.484, 10.68], [-10.794, -1.333, 11.403], [-3.861, -1.306, 11.425], [-4.025, 1.247, 11.519], [-10.982, 1.224, 11.458], [-8.448, -0.491, 12.179], [-1.51, -0.46, 12.23], [-8.896, -2.937, 12.252], [-8.021, 1.996, 12.194], [-5.528, 0.3, 13.221], [-12.479, 0.284, 13.178], [-5.643, 2.865, 13.081], [-6.441, -2.088, 12.946], [-2.99, 1.037, 13.827], [-9.946, 1.005, 13.736], [-11.027, -1.351, 14.162], [-4.168, -1.4, 14.316], [-8.084, -2.906, 14.628], [-7.721, 2.096, 14.599], [-7.67, -0.422, 14.484], [-0.896, -0.355, 14.617], [-15.572, 1.357, 16.309], [-13.1, 0.405, 16.195], [-10.702, -0.307, 16.235], [-14.506, 3.55, 16.426], [-18.869, 0.129, 16.116], [-16.585, -0.821, 16.129], [-14.148, -1.894, 16.249], [-17.84, 2.39, 16.121], [-12.006, 2.692, 15.887], [-17.5, -3.057, 16.251], [-21.258, 0.798, 16.462], [-16.204, 2.934, 18.115], [-13.787, 1.971, 18.098], [-11.444, 1.198, 18.023], [-9.094, 0.252, 18.142], [-19.534, 1.565, 18.091], [-17.218, 0.702, 18.058], [-14.837, -0.243, 18.08], [-12.458, -1.092, 18.069], [-20.539, -0.754, 18.097], [-18.229, -1.522, 18.047], [-15.882, -2.428, 18.109], [-15.5, 1.353, 19.922], [-13.13, 0.457, 19.922], [-10.761, -0.439, 19.922], [-14.462, 3.594, 19.922], [-18.907, 0.009, 19.922], [-16.537, -0.888, 19.922], [-14.168, -1.784, 19.922], [-17.869, 2.249, 19.922], [-12.093, 2.697, 19.922], [-17.575, -3.128, 19.922], [-21.276, 0.905, 19.922], [-16.166, 2.922, 21.702], [-13.796, 2.025, 21.702], [-11.427, 1.129, 21.702], [-9.058, 0.233, 21.702], [-19.572, 1.577, 21.702], [-17.203, 0.681, 21.702], [-14.834, -0.215, 21.702], [-12.465, -1.112, 21.702], [-20.61, -0.663, 21.702], [-18.241, -1.56, 21.702], [-15.872, -2.456, 21.702]]}, "structure_relaxed_by_DFT": {"cell_angstrom": [[-6.07, 4.929, 0.0], [-7.852, -4.929, 0.0], [0.0, 0.0, 27.202]], "elements": ["Si", "Si", "Ti", "Ti", "Ti", "Ti", "Si", "Si", "Si", "Si", "Si", "Si", "Si", "Si", "Ti", "Ti", "Ti", "Ti", "Si", "Si", "Si", "Si", "Si", "Si", "Si", "Si", "Ti", "Ti", "Ti", "Ti", "Si", "Si", "Si", "Si", "Si", "Si", "Si", "Si", "Ti", "Ti", "Ti", "Ti", "Si", "Si", "Si", "Si", "Si", "Si", "Cu", "Cu", "Cu", "Cu", "Cu", "Cu", "Cu", "Cu", "Cu", "Cu", "Cu", "Cu", "Cu", "Cu", "Cu", "Cu", "Cu", "Cu", "Cu", "Cu", "Cu", "Cu", "Cu", "Cu", "Cu", "Cu", "Cu", "Cu", "Cu", "Cu", "Cu", "Cu", "Cu", "Cu", "Cu", "Cu", "Cu", "Cu", "Cu", "Cu", "Cu", "Cu", "Cu", "Cu"], "positions_angstrom": [[-6.299, 2.991, 5.5], [-7.189, -1.939, 5.5], [-8.185, -4.316, 5.846], [-7.294, 0.614, 5.846], [-11.768, -1.156, 6.572], [-4.807, -1.156, 6.572], [-4.792, 1.391, 6.356], [-5.683, -3.538, 6.356], [-9.344, -0.308, 7.154], [-2.384, -0.308, 7.154], [-9.791, -2.762, 7.19], [-8.9, 2.167, 7.19], [-6.308, 0.433, 8.098], [-7.198, -4.496, 8.098], [-7.373, -1.949, 8.179], [-6.482, 2.98, 8.179], [-3.852, 1.244, 8.912], [-10.812, 1.244, 8.912], [-11.755, -1.136, 9.05], [-4.794, -1.136, 9.05], [-9.323, -2.85, 9.744], [-8.432, 2.079, 9.744], [-8.887, -0.384, 9.746], [-1.926, -0.384, 9.746], [-5.48, 2.804, 10.552], [-6.375, -2.133, 10.495], [-6.501, 0.441, 10.661], [-7.396, -4.501, 10.665], [-10.792, -1.34, 11.42], [-3.851, -1.31, 11.442], [-3.983, 1.237, 11.523], [-10.957, 1.215, 11.481], [-8.432, -0.497, 12.191], [-1.478, -0.472, 12.231], [-8.87, -2.947, 12.237], [-7.995, 1.986, 12.208], [-5.462, 0.279, 13.196], [-12.468, 0.275, 13.163], [-5.62, 2.835, 13.115], [-6.417, -2.104, 12.968], [-2.952, 1.019, 13.847], [-9.939, 0.977, 13.786], [-11.054, -1.345, 14.169], [-4.158, -1.41, 14.298], [-8.093, -2.937, 14.626], [-7.727, 2.088, 14.619], [-7.58, -0.45, 14.497], [-0.861, -0.381, 14.619], [-15.58, 1.342, 16.306], [-13.118, 0.421, 16.221], [-10.724, -0.31, 16.239], [-14.545, 3.548, 16.385], [-18.876, 0.105, 16.103], [-16.575, -0.841, 16.109], [-14.144, -1.902, 16.259], [-17.847, 2.36, 16.114], [-12.034, 2.705, 15.936], [-17.519, -3.061, 16.267], [-21.277, 0.793, 16.458], [-16.209, 2.92, 18.1], [-13.799, 1.982, 18.081], [-11.443, 1.196, 18.015], [-9.105, 0.234, 18.131], [-19.536, 1.554, 18.077], [-17.221, 0.69, 18.027], [-14.844, -0.25, 18.067], [-12.46, -1.099, 18.054], [-20.554, -0.754, 18.076], [-18.24, -1.52, 18.037], [-15.891, -2.433, 18.091], [-15.503, 1.349, 19.887], [-13.134, 0.453, 19.887], [-10.765, -0.444, 19.887], [-14.466, 3.59, 19.887], [-18.91, 0.005, 19.887], [-16.541, -0.892, 19.887], [-14.172, -1.788, 19.887], [-17.873, 2.245, 19.887], [-12.096, 2.693, 19.887], [-17.579, -3.132, 19.887], [-21.28, 0.901, 19.887], [-16.169, 2.917, 21.667], [-13.8, 2.021, 21.667], [-11.431, 1.125, 21.667], [-9.061, 0.229, 21.667], [-19.576, 1.573, 21.667], [-17.207, 0.677, 21.667], [-14.838, -0.219, 21.667], [-12.468, -1.116, 21.667], [-20.614, -0.668, 21.667], [-18.244, -1.564, 21.667], [-15.875, -2.46, 21.667]]}, "notes_on_the_results": {"warnings": ["By PET-MAD's energies of known phases, these two would react, by 0.06 eV an atom. This is their contact before any new phase has grown."]}, "run_times": ["search of a film's placings with PET-MAD (92 atoms): 85 s on 16 vCPUs (Intel Xeon).", "r²SCAN+rVV10 relaxation of a slab, 5 runs (44 to 92 atoms): 55 to 276 s each on 16 vCPUs (AMD EPYC, Intel Xeon)."]}